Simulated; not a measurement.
{"formula": "RhSbP", "space_group": "P2_1/c", "property": "electric field gradients and quadrupole couplings", "method": {"name": "r²SCAN", "program": "dft", "known_error": "In our tests on 74 crystals, 83 quadrupole couplings of various elements lay typically 10% from the measured ones, and within 25% four times in five, though small ones can be far off."}, "notes": ["The gradients are for atoms at rest. Vzz is the tensor's principal value of largest size. A coupling is the size of eQVzz/h, for the isotope's tabulated quadrupole moment Q (Stone, IAEA, INDC(NDS)-0833, 2021).", "Spin–orbit coupling is left out, which can move the gradients at and beside Sb. In our tests it moved some heavy elements' by next to nothing, and Bi's in Bi₂Se₃ by over half."], "caution": "Some of these results are doubtful; see the notes after them.", "values": {"sites": {"Rh": {"Vzz_1e21_V_per_m2": -6.02, "asymmetry": 0.83}, "Sb": {"Vzz_1e21_V_per_m2": -9.83, "asymmetry": 0.97, "isotope": "121Sb", "quadrupole_coupling_size_MHz": 129, "highest_NQR_line_MHz": 34.3}, "P": {"Vzz_1e21_V_per_m2": -5.77, "asymmetry": 0.6}}}, "structure": {"cell": {"a": 6.239, "b": 6.199, "c": 6.256, "beta": 113.52}, "sites": [["Rh", "4e", 0.2058, 0.0158, 0.2032], ["Sb", "4e", 0.3421, 0.6237, 0.1402], ["P", "4e", 0.1488, 0.1364, 0.8273]], "relaxed_in": "r²SCAN", "starting_structure": "a calculated one from the Alexandria database"}, "ground_state": {"method": "r²SCAN", "program": "dft", "energy_above_hull_meV_per_atom": 0, "magnetic_order": "none"}, "notes_on_the_results": {"notes": ["By Löwdin's projections, Sb's p orbital along the axis of Vzz holds 1.12 electrons, and the two across it 1.01 each on average. These counts move charge from anions to cations, so they compare only between sites with like neighbours, and to about 0.03 electron. In our tests an imbalance of under 0.2 electron followed the gradient poorly.", "Where the asymmetry is near 1, Vzz's sign and axis say little.", "The remaining notes are on the crystal's structure and ground state.", "Without spin–orbit coupling, a narrow gap in r²SCAN of a compound of Sb, Te, Hg or Tl can be too wide as well as too narrow."]}, "run_times": {"this_property": ["r²SCAN single point with electric field gradients (12 atoms, 180 k-points): 16 s on 4 vCPUs (AMD EPYC).", "r²SCAN single point (12 atoms, 180 k-points): 29 s on 4 vCPUs (AMD EPYC).", "Together these used 3.0 vCPU-minutes."]}}